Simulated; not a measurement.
{"formula": "Sr5Sb3O", "space_group": "I4/mcm", "property": "relaxed structure and formation energy", "method": {"name": "r²SCAN+rVV10", "program": "dft", "known_error": "On compounds with a large volume per atom in our tests, it missed measured formation enthalpies by 0.06 eV per atom and volumes by 1.7% on average. Its competing phases and elements may have used any of our builds. Put on one zero, their energies agreed within 0.13 meV per atom in nine of ten, but about one magnetic run in fifty ended in another state."}, "notes": ["A learned potential took the relaxation's first steps, and DFT finished it. No distortion of lower symmetry was looked for, except any that an order of spins or orbitals brings, so the crystal may be unstable against one.", "The values with spin–orbit coupling rest on a further run, with no atom moved and the spins started along c. All the others leave it out.", "The hull is built from a list of measured and predicted phases of these elements, in the same method. Most of those were relaxed by a learned potential and then loosely by DFT, which in a few left the potential's cell as it was.", "A label such as Sr1 counts that element's sites, in the structure's order.", "The formation energy is relative to fcc Sr (ferromagnetic in r²SCAN+rVV10, unlike the real metal; the moments lower that metal by about 8 meV per Sr atom), rhombohedral Sb and O₂ molecules.", "Our list of phases has no other structure of this formula, so none was compared.", "Its gap is called direct or indirect in the zone of the magnetic cell, which is twice as large as the crystal's primitive cell and folds its bands.", "With spin–orbit coupling a gap in r²SCAN+rVV10 is usually too narrow, so it needn't be nearer the real one than the gap without.", "r²SCAN+rVV10 can choose the wrong magnetic order, or give one to a crystal that really has none."], "caution": "Some of these results are doubtful; see the notes after them.", "structure": {"cell": {"a": 8.674, "c": 15.148}, "sites": [["Sr", "4c", 0, 0, 0], ["Sr", "16l", 0.1495, 0.6495, 0.1522], ["Sb", "4a", 0, 0, 0.25], ["Sb", "8h", 0.3582, 0.8582, 0], ["O", "4b", 0, 0.5, 0.25]], "relaxed_in": "r²SCAN+rVV10", "before_relaxation": {"source": "a calculated one from the Alexandria database", "space_group": "I4/mcm", "cell": {"a": 8.737, "c": 15.358}, "sites": [["Sr", "4c", 0, 0, 0], ["Sr", "16l", 0.1492, 0.6492, 0.1522], ["Sb", "4a", 0, 0, 0.25], ["Sb", "8h", 0.3575, 0.8575, 0], ["O", "4b", 0, 0.5, 0.25]]}}, "values": {"formation_energy_eV_per_atom": -1.665, "energy_above_hull_meV_per_atom": 28, "cohesive_energy_eV_per_atom": 3.99, "band_gap_eV": 0.19, "gap_is_direct": true, "least_direct_gap_eV": 0.19, "density_g_per_cm3": 4.77, "volume_Å3_per_atom": 31.66, "magnetic_order": "antiferromagnetic", "kind_of_order_is_decided_in_this_method": true, "net_moment_μB_per_formula_unit": 0.0, "formation_energy_with_spin_orbit_eV_per_atom": -1.665, "band_gap_with_spin_orbit_eV": 0.0, "dimensions_of_bonding": 3, "is_polar": false, "nearest_neighbours_Å": {"Sr–O": 2.36, "Sr–Sb": 3.34}, "neighbours": {"Sr1": "6 Sb (4 at 3.34 and 2 at 3.79 Å) and 8 Sr at 4.03 Å", "Sr2": "1 O at 2.36 Å, 5 Sb (2 at 3.42, 1 at 3.45 and 2 at 3.62 Å) and 6 Sr at 3.67 to 4.03 Å", "Sb1": "10 Sr (8 at 3.62 and 2 at 3.79 Å)", "Sb2": "8 Sr (2 at 3.34, 4 at 3.42 and 2 at 3.45 Å) and 1 Sb at 3.48 Å", "O": "4 Sr at 2.36 Å [OSr₄ tetrahedron, angles 102 to 113°]"}, "lowest_mixture_of_other_formulas": [{"formula": "Sr4Sb2O", "space_group": "I4/mmm", "share_of_atoms": 0.778, "formation_energy_eV_per_atom": -1.845, "structure_is_from": "the Materials Project"}, {"formula": "SrSb", "space_group": "P-62m", "share_of_atoms": 0.222, "formation_energy_eV_per_atom": -1.161, "structure_is_by_analogy": true}], "energy_above_that_mixture_meV_per_atom": 28}, "notes_on_the_results": {"notes": ["The relaxed crystal is itself among the listed phases, one from Alexandria.", "With spin–orbit coupling it has no gap, as the valence and conduction bands overlap by at least 0.12 eV.", "In r²SCAN+rVV10, a gap as narrow as this crystal's is often half the real one, or less."]}, "run_times": {"relaxation_and_ground_state": ["The learned potential PET-MAD, first guess at the structure, which DFT may not use (18 atoms): 13 s on 4 vCPUs (AMD EPYC).", "r²SCAN+rVV10 single point, 9 runs: from 12 s (18 atoms, 75 k-points, light settings) to 62 s (36 atoms, 32 k-points, spin-polarised, light settings) on 4 vCPUs, summing to 6.0 min.", "r²SCAN+rVV10 single point, 2 runs (36 atoms, 32 k-points, spin-polarised, light settings): 3 s each on one H100 GPU.", "r²SCAN+rVV10 single point, 4 runs (spin-polarised): from 17 s (18 atoms, 200 k-points) to 71 s (36 atoms, 108 k-points) on 16 vCPUs, summing to 2.2 min.", "r²SCAN+rVV10 relaxation (18 atoms, 75 k-points, spin-polarised, 5 steps): 27 s on 16 vCPUs (AMD EPYC).", "r²SCAN+rVV10 single point with band energies, 4 runs (36 atoms, 108 k-points, spin-polarised): from 68 s (bands at 15 k-points) to 2.1 min (bands at 40 k-points) on 16 vCPUs, summing to 6.0 min.", "r²SCAN+rVV10 single point with band energies (36 atoms, 16 k-points, bands at 10 k-points, spin-polarised): 2.4 min on 4 vCPUs (Intel Xeon Platinum 8488C).", "r²SCAN+rVV10+SOC single point with band energies (36 atoms, 16 k-points, bands at 10 k-points): 57 s on one H100 GPU.", "Together these used 2.9 vCPU-hours and 64 s of an H100."]}}